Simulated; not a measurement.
{"formula": "La2Te2S", "space_group": "Ibam", "property": "electric field gradients and quadrupole couplings", "method": {"name": "r²SCAN+rVV10", "program": "dft", "known_error": "In our tests on 74 crystals, 83 quadrupole couplings of various elements lay typically 10% from the measured ones, and within 25% four times in five, though small ones can be far off."}, "notes": ["The gradients are for atoms at rest. Vzz is the tensor's principal value of largest size. A coupling is the size of eQVzz/h, for the isotope's tabulated quadrupole moment Q (Stone, IAEA, INDC(NDS)-0833, 2021).", "Spin–orbit coupling is left out, which can move the gradients at and beside Te. In our tests it moved some heavy elements' by next to nothing, and Bi's in Bi₂Se₃ by over half.", "The remaining notes are on the crystal's structure and ground state.", "Without spin–orbit coupling, a narrow gap in r²SCAN+rVV10 of a compound of Sb, Te, Hg or Tl can be too wide as well as too narrow.", "With spin–orbit coupling a gap in r²SCAN+rVV10 is usually too narrow, so it needn't be nearer the real one than the gap without."], "caution": "The crystal's structure or ground state is in some doubt; see the notes after the results.", "values": {"sites": {"La": {"Vzz_1e21_V_per_m2": -9.53, "asymmetry": 0.33, "Vzz_axis": "at 37° to its shortest bond (to S)", "isotope": "139La", "quadrupole_coupling_size_MHz": 47.5, "highest_NQR_line_MHz": 10.1}, "Te": {"Vzz_1e21_V_per_m2": -6.28, "asymmetry": 0.53}, "S": {"Vzz_1e21_V_per_m2": -2.24, "asymmetry": 0.48, "isotope": "33S", "quadrupole_coupling_size_MHz": 3.77, "highest_NQR_line_MHz": 1.95}}}, "structure": {"cell": {"a": 8.091, "b": 12.441, "c": 6.613}, "sites": [["La", "8j", 0.233, 0.1064, 0], ["Te", "8j", 0.1383, 0.3564, 0], ["S", "4a", 0, 0, 0.25]], "relaxed_in": "r²SCAN+rVV10", "starting_structure": "a calculated one from the Alexandria database"}, "ground_state": {"method": "r²SCAN+rVV10", "program": "dft", "energy_above_hull_meV_per_atom": 70, "magnetic_order": "none"}, "notes_on_the_results": {"notes": ["The remaining notes are on the crystal's structure and ground state.", "Another structure of this formula, one from Alexandria in space group Cmc2_1, lies 30 meV per atom below the crystal."]}, "run_times": {"this_property": ["r²SCAN+rVV10 single point with electric field gradients (10 atoms, 135 k-points): 35 s on 4 vCPUs (Intel Xeon)."]}}